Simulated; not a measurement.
{"formula": "K3AuSe2", "space_group": "R-3c", "property": "phonon spectrum", "method": {"name": "harmonic phonons by finite displacements in r²SCAN+rVV10", "program": "The DFT code for the forces and phonopy 4.13 for the interpolation, with our own scripts for the force constants and sums", "known_error": "In our tests of r²SCAN on insulators without moments, the highest optical frequency at Γ, without any longitudinal shift, was typically 1.3% from the measured one (91 crystals) and the entropy at 298 K 1.2% (62), with nine in ten within about 6 and 4%, but one soft polar mode was 30% too low."}, "notes": ["The force constants are from frozen waves at 4 distinct wavevectors, on a superlattice that is at least 15 Å across.", "The LO–TO splitting is from Born charges and ε∞ found by perturbation theory with r²SCAN.", "The optical frequencies at Γ are without the shift of the longitudinal modes.", "The sums over the modes are given whether or not the crystal survives to each temperature, and leave out anharmonicity and thermal expansion.", "An instability between the calculated wavevectors could be missed, as could a weak one to a uniform strain.", "The Debye temperature is that of a Debye spectrum with the same mean frequency, and can lie far from the usual one, which rests on the sound waves.", "The dispersion's lines are in the reciprocal axes of the conventional cell, and run from Γ up to the wave that doubles the primitive cell. A point with * is interpolated, which is least sure for the lowest branches, and can make a real mode imaginary. At ζ = 0 the longitudinal modes have their shift for that direction.", "Wavevectors q are in the reciprocal axes of the conventional cell.", "The values leave out spin–orbit coupling.", "The remaining notes are on the crystal's structure and ground state.", "The gap in r²SCAN+rVV10 is typically 20 to 30% too narrow, by our tests.", "With spin–orbit coupling a gap in r²SCAN+rVV10 is usually too narrow, so it needn't be nearer the real one than the gap without."], "values": {"has_imaginary_modes": false, "highest_frequency_cm-1": 252, "optical_frequencies_at_gamma_cm-1": [48, 48, 53, 70, 70, 74, 74, 79, 79, 87, 93, 93, 94, 94, 96, 96, 106, 107, 116, 120, 120, 130, 130, 133, 137, 140, 140, 149, 149, 207, 210, 235, 239], "highest_longitudinal_frequency_at_gamma_cm-1": 252, "frequencies_at_zone_boundary_cm-1": {"q = (0, 1/2, 1)": [30, 33, 37, 40, 44, 53, 53, 56, 64, 66, 77, 80, 82, 85, 94, 95, 100, 102, 105, 108, 116, 117, 124, 125, 131, 136, 140, 141, 141, 142, 148, 151, 209, 210, 235, 243], "q = (1/2, 0, 1/2)": [31, 31, 34, 34, 45, 45, 58, 58, 74, 74, 81, 81, 86, 86, 89, 89, 94, 94, 105, 105, 116, 116, 125, 125, 132, 132, 137, 137, 143, 143, 155, 155, 209, 209, 239, 239], "q = (0, 0, 3/2)": [44, 44, 45, 45, 45, 45, 56, 56, 56, 56, 87, 87, 87, 87, 101, 101, 101, 101, 102, 102, 115, 115, 129, 129, 129, 129, 140, 140, 140, 140, 140, 140, 211, 211, 240, 240]}, "dispersion_cm-1": {"(ζ, 0, 0)": {"ζ = 0": [0, 0, 0, 48, 48, 53, 70, 70, 74, 75, 79, 79, 87, 93, 94, 94, 95, 96, 96, 106, 107, 116, 120, 120, 130, 133, 133, 137, 140, 149, 149, 170, 207, 210, 235, 239], "ζ = 3/4*": [29, 33, 37, 44, 47, 52, 53, 55, 66, 67, 80, 83, 86, 90, 91, 95, 96, 102, 104, 106, 112, 120, 124, 128, 129, 133, 135, 140, 140, 142, 148, 149, 210, 211, 235, 244], "ζ = 3/2": [30, 33, 37, 40, 44, 53, 53, 56, 64, 66, 77, 80, 82, 85, 94, 95, 100, 102, 105, 108, 116, 117, 124, 125, 131, 136, 140, 141, 141, 142, 148, 151, 209, 210, 235, 243]}, "(ζ, ζ, 0)": {"ζ = 0": [0, 0, 0, 48, 48, 53, 70, 70, 74, 75, 79, 79, 87, 93, 94, 94, 95, 96, 96, 106, 107, 116, 120, 120, 130, 133, 133, 137, 140, 149, 149, 170, 207, 210, 235, 239], "ζ = 1/3*": [26, 32, 35, 36, 44, 52, 52, 62, 67, 67, 78, 82, 83, 88, 92, 96, 96, 100, 101, 104, 116, 118, 121, 128, 131, 132, 136, 139, 144, 144, 151, 156, 208, 210, 235, 242], "ζ = 1/2": [30, 33, 37, 40, 44, 53, 53, 56, 64, 66, 77, 80, 82, 85, 94, 95, 100, 102, 105, 108, 116, 117, 124, 125, 131, 136, 140, 141, 141, 142, 148, 151, 209, 210, 235, 243]}, "(0, 0, ζ)": {"ζ = 0": [0, 0, 0, 48, 48, 53, 70, 70, 74, 74, 79, 79, 93, 93, 94, 94, 96, 96, 106, 106, 111, 116, 120, 120, 130, 130, 133, 137, 140, 140, 149, 149, 207, 210, 239, 252], "ζ = 3/4*": [21, 21, 38, 42, 50, 50, 60, 60, 72, 72, 81, 81, 88, 88, 93, 93, 98, 103, 105, 105, 109, 122, 122, 128, 130, 133, 133, 137, 137, 141, 147, 147, 210, 212, 236, 248], "ζ = 3/2": [44, 44, 45, 45, 45, 45, 56, 56, 56, 56, 87, 87, 87, 87, 101, 101, 101, 101, 102, 102, 115, 115, 129, 129, 129, 129, 140, 140, 140, 140, 140, 140, 211, 211, 240, 240]}}, "density_of_states": {"bin_width_cm-1": 20, "percent_of_modes": [1, 8, 12, 10, 17, 13, 16, 11, 0, 0, 6, 3, 2]}, "mean_frequency_cm-1": 109, "mean_frequency_by_element_cm-1": {"K": 111, "Au": 77, "Se": 121}, "debye_temperature_of_the_mean_frequency_K": 208, "widest_gap_cm-1": 37, "branch_groups": [{"branches": 32, "range_cm-1": [0, 170], "kinetic_energy_percent": {"K": 56, "Se": 28, "Au": 16}}, {"branches": 2, "range_cm-1": [207, 212], "kinetic_energy_percent": {"Se": 97}}, {"branches": 2, "range_cm-1": [235, 252], "kinetic_energy_percent": {"Se": 60, "Au": 39}}], "zero_point_energy_meV_per_atom": 20.2, "vibrational_free_energy_meV_per_atom": {"50 K": 19, "100 K": 11, "200 K": -18, "298 K": -60, "600 K": -230, "1000 K": -516}, "vibrational_entropy_J_per_K_mol_atoms": {"50 K": 8.5, "100 K": 20.1, "200 K": 35.4, "298 K": 44.9, "600 K": 62.1, "1000 K": 74.8}, "isochoric_heat_capacity_J_per_K_mol_atoms": {"50 K": 12.8, "100 K": 20.0, "200 K": 23.5, "298 K": 24.3, "600 K": 24.8, "1000 K": 24.9}, "isochoric_specific_heat_at_298_K_J_per_g_K": 0.308, "mean_on_site_force_constant_N_per_m": {"K": 31, "Au": 120, "Se": 89}, "rms_displacement_along_one_axis_at_298_K_Å": {"K": 0.166, "Au": 0.145, "Se": 0.152}, "rms_displacement_along_one_axis_at_0_K_Å": {"K": 0.067, "Au": 0.042, "Se": 0.051}, "rms_displacement_by_axis_at_298_K_Å": {"K": {"c": 0.168, "perpendicular to c": 0.165}, "Au": {"c": 0.131, "perpendicular to c": 0.152}, "Se": {"c": 0.131, "perpendicular to c": 0.161}}}, "structure": {"cell": {"a": 8.836, "c": 18.083}, "sites": [["K", "18e", 0.2908, 0, 0.25], ["Au", "6b", 0, 0, 0], ["Se", "12c", 0, 0, 0.1344]], "relaxed_in": "r²SCAN+rVV10", "starting_structure": "a measured one from the Crystallography Open Database"}, "ground_state": {"method": "r²SCAN+rVV10", "program": "dft", "energy_above_hull_meV_per_atom": 0, "magnetic_order": "none"}, "notes_on_the_results": {"notes": ["The zone's boundary is listed only where a wave doubles the cell. The softest mode there has 57% of its kinetic energy on Au, 27% on Se and 16% on K, and moves the atoms mostly perpendicular to c. Au moves furthest."]}, "run_times": {"this_property": ["r²SCAN+rVV10 single point (12 atoms, 4×4×4 k-mesh): 14 s on 4 vCPUs (AMD EPYC).", "r²SCAN+rVV10 single point, 31 runs: from 13 s (12 atoms, 4×4×4 k-mesh) to 33 s (24 atoms, 32 k-points) on 16 vCPUs (AMD EPYC), summing to 13 min.", "r²SCAN DFPT permittivity and Born charges with their ground state (12 atoms, 50 k-points, further k-points of its own for the field's response): 28 s on 16 vCPUs (AMD EPYC).", "phonopy, phonon spectrum and thermal properties from given force constants (12 atoms): 2 s on 4 vCPUs (AMD EPYC).", "phonopy, phonon density of states from given force constants (12 atoms): 2 s on 4 vCPUs (AMD EPYC).", "phonopy, phonon dispersion from given force constants (12 atoms): 2 s on 4 vCPUs (AMD EPYC).", "Together these used 3.5 vCPU-hours."]}}